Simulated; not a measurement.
{"formula": "SrZnSb", "space_group": "C2/m", "property": "relaxed structure and formation energy", "method": {"name": "r²SCAN+rVV10", "program": "dft"}, "notes": ["A learned potential took the relaxation's first steps, and DFT finished it. No distortion of lower symmetry was looked for, except any that an order of spins or orbitals brings, so the crystal may be unstable against one.", "The values with spin–orbit coupling rest on a further run, with no atom moved. All the others leave it out.", "The hull is built from a list of measured and predicted phases of these elements, in the same method. Most of those were relaxed by a learned potential and then loosely by DFT, which in a few left the potential's cell as it was.", "The formation energy is relative to fcc Sr (ferromagnetic in r²SCAN+rVV10, unlike the real metal; the moments lower that metal by about 8 meV per Sr atom), hcp Zn and rhombohedral Sb.", "Our list of phases has no other structure of this formula, so none was compared.", "Without spin–orbit coupling, a narrow gap in r²SCAN+rVV10 of a compound of Sb, Te, Hg or Tl can be too wide as well as too narrow."], "caution": "Some of these results are doubtful; see the notes after them.", "structure": {"cell": {"a": 11.036, "b": 4.645, "c": 6.903, "beta": 99.2}, "sites": [["Sr", "4i", 0.122, 0, 0.2694], ["Zn", "4i", 0.3976, 0, 0.0644], ["Sb", "4i", 0.1731, 0, 0.7631]], "relaxed_in": "r²SCAN+rVV10", "before_relaxation": {"source": "a calculated one from the Alexandria database", "space_group": "C2/m", "cell": {"a": 11.145, "b": 4.721, "c": 6.974, "beta": 98.97}, "sites": [["Sr", "4i", 0.1221, 0, 0.2673], ["Zn", "4i", 0.3971, 0, 0.0658], ["Sb", "4i", 0.1732, 0, 0.761]]}}, "values": {"formation_energy_eV_per_atom": -0.769, "energy_above_hull_meV_per_atom": 90, "cohesive_energy_eV_per_atom": 2.91, "band_gap_eV": 0.54, "gap_is_direct": false, "least_direct_gap_eV": 0.79, "density_g_per_cm3": 5.22, "volume_Å3_per_atom": 29.11, "magnetic_order": "none", "formation_energy_with_spin_orbit_eV_per_atom": -0.769, "band_gap_with_spin_orbit_eV": 0.53, "least_direct_gap_with_spin_orbit_eV": 0.76, "dimensions_of_bonding": 3, "is_polar": false, "nearest_neighbours_Å": {"Zn–Zn": 2.56, "Zn–Sb": 2.78, "Sr–Sb": 3.23}, "neighbours": {"Sr": "4 Sb (1 at 3.23, 2 at 3.27 and 1 at 3.36 Å) and 5 Zn (2 at 3.25, 2 at 3.52 and 1 at 3.55 Å) [1 more Sb at 3.63 Å]", "Zn": "1 Zn at 2.56 Å, 3 Sb (2 at 2.78 and 1 at 2.97 Å) and 5 Sr (2 at 3.25, 2 at 3.52 and 1 at 3.55 Å)", "Sb": "3 Zn (2 at 2.78 and 1 at 2.97 Å) and 4 Sr (1 at 3.23, 2 at 3.27 and 1 at 3.36 Å) [1 more Sr at 3.63 Å]"}, "lowest_mixture_of_other_formulas": [{"formula": "Sr2ZnSb2", "space_group": "Ibam", "share_of_atoms": 0.773, "formation_energy_eV_per_atom": -1.017, "structure_is_by_analogy": true}, {"formula": "Sr4Zn51", "space_group": "R-3", "share_of_atoms": 0.167, "formation_energy_eV_per_atom": -0.218, "structure_is_from": "the Materials Project"}, {"formula": "SrZn2Sb2", "space_group": "P-3m1", "share_of_atoms": 0.061, "formation_energy_eV_per_atom": -0.593, "structure_is_from": "the Materials Project"}], "energy_above_that_mixture_meV_per_atom": 90}, "notes_on_the_results": {"notes": ["With a gap as narrow as this crystal's, r²SCAN+rVV10 can put the wrong valley lowest, as it does in Ge.", "No moments survive from a start with parallel spins.", "The band gap is indirect, from a point near k = (0.99, 0.08, 0.01) to a point near k = (0.04, 0, −0.37). The least direct gap lies at a point near k = (0.68, 0, −0.04). Here k is in the reciprocal axes of the conventional cell."], "on_the_method": {"known_error": "On compounds with a large volume per atom in our tests, it missed measured formation enthalpies by 0.06 eV per atom and volumes by 1.7% on average. Its competing phases and elements may have used any of our builds. Put on one zero, their energies agreed within 0.13 meV per atom in nine of ten, but about one magnetic run in fifty ended in another state."}}, "run_times": {"relaxation_and_ground_state": ["The learned potential PET-MAD, first guess at the structure, which DFT may not use (6 atoms): 14 s on 4 vCPUs (Intel Xeon).", "r²SCAN+rVV10 single point, 4 runs (6 atoms): from 7 s (72 k-points) to 17 s (240 k-points) on 4 vCPUs (AMD EPYC), summing to 51 s.", "r²SCAN+rVV10 relaxation (6 atoms, 120 k-points, 6 steps): 10 s on 16 vCPUs (AMD EPYC).", "r²SCAN+rVV10 single point with band energies (6 atoms, 162 k-points, bands at 207 k-points): 7 s on 16 vCPUs (AMD EPYC).", "r²SCAN+rVV10 single point with band energies, 3 runs (6 atoms, 162 k-points): from 11 s to 12 s (both of those: bands at 37 k-points) on 4 vCPUs (AMD EPYC), summing to 34 s.", "r²SCAN+rVV10+SOC single point with band energies (6 atoms, 72 k-points, bands at 14 k-points): 8 s on 16 vCPUs (AMD EPYC).", "Together these used 13 vCPU-minutes."]}}